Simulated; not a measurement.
{"formula": "Ga2AsP", "space_group": "R3m", "property": "surface energy and band edges", "of": {"face": "(0 1 -1 8)", "terminations": ["Ga2AsP, with Ga2AsP at 1.97 Å beneath it as cut", "Ga2AsP, with Ga2AsP at 1.97 Å beneath it as cut"]}, "method": {"name": "r²SCAN on a slab, with HSE06 for the band edges that are marked so", "program": "dft", "known_error": "In our tests on ten faces, ionisation energies were on average 0.4 eV off in HSE06 and 0.8 in r²SCAN, and up to 1.1 and 1.7 too low (MgO), and seven faces' affinities 0.3 and 0.4 eV off on average, and up to 0.9 and 1.2; the surface energy is untested."}, "notes": ["The band edges are the crystal's own, and leave out the face's states in the gap, which either side may hold.", "The cut breaks 4.6 Ga–As (2.42 to 2.45 Å) and 4.6 Ga–P (2.36 to 2.39 Å) bonds per nm², for the two new faces together.", "The slab's two sides end in the same planes, but their atoms may lie differently, so its energy and stress are their means, and any pair of numbers has one for each.", "The slab is bare and stoichiometric. A learned potential (PET-OMat) chose its cut and starting positions, from which r²SCAN relaxed it, with its middle held. A reconstruction may have been missed.", "The remaining notes are on the crystal's structure and ground state.", "The gap in r²SCAN is typically 20 to 30% too narrow, by our tests."], "caution": "The crystal's structure or ground state is in some doubt; see the notes after the results.", "values": {"mean_surface_energy_J_per_m2": 0.8, "ionisation_energy_eV": [5.21, 5.23], "electron_affinity_eV": [3.75, 3.76], "ionisation_energy_hse06_eV": [5.4, 5.42], "electron_affinity_hse06_eV": [3.54, 3.56], "empty_surface_states_below_conduction_bottom_eV": 0.31, "mean_tensile_surface_stress_averaged_over_directions_N_per_m": 0.6, "outer_atoms_move_out_from_slab_middle_A": [{"Ga": {"least": -0.49, "greatest": -0.38}, "As": 0.29, "P": 0.12}, {"Ga": -0.43, "As": 0.28, "P": 0.13}]}, "structure": {"cell": {"a": 3.93, "c": 19.261}, "sites": [["Ga", "3a", 0, 0, 0], ["Ga", "3a", 0, 0, 0.4952], ["As", "3a", 0, 0, 0.6224], ["P", "3a", 0, 0, 0.1226]], "relaxed_in": "r²SCAN", "starting_structure": "a calculated one from the Materials Project", "slab": {"atoms": 40, "thickness_A": 19.7, "surface_cell": {"a": 3.93, "b": 11.12, "gamma": 90.0}}}, "ground_state": {"method": "r²SCAN", "program": "dft", "energy_above_hull_meV_per_atom": 10, "magnetic_order": "none"}, "notes_on_the_results": {"notes": ["The remaining notes are on the crystal's structure and ground state.", "Another structure of this formula, one from Alexandria in space group I-42d, lies 6 meV per atom below the crystal."]}, "run_times": {"this_property": ["The learned potential PET-OMat, first guess at the structure, which DFT may not use (4 atoms): 6 s on 4 vCPUs (Intel Xeon).", "The learned potential PET-OMat, screening and relaxations of candidate slabs, 4 runs (at most 128 atoms): from 30 s (1 face) to 2.4 min (12 faces) on 16 vCPUs (AMD EPYC), summing to 4.8 min.", "r²SCAN relaxation in a fixed cell, 4 runs (cell with vacuum): from 22 s (28 atoms, 10 k-points, 4 steps) to 38 s (40 atoms, 10 k-points, 5 steps) on 16 vCPUs (AMD EPYC), summing to 2.0 min.", "r²SCAN single point, 9 runs: from 10 s (4 atoms, 180 k-points) to 70 s (28 atoms, 12 k-points, cell with vacuum) on 4 vCPUs, summing to 4.9 min.", "r²SCAN single point, 12 runs: from 24 s (32 atoms, 18 k-points, cell with vacuum) to 2.9 min (32 atoms, 98 k-points, cell with vacuum) on 16 vCPUs (AMD EPYC), summing to 13 min.", "r²SCAN single point with band energies, 2 runs (40 atoms, cell with vacuum): 62 s (12 k-points, bands at 21 k-points) and 63 s (9 k-points, bands at 20 k-points) on 16 vCPUs (AMD EPYC).", "r²SCAN single point with band energies, 2 runs (4 atoms, bands at 1 k-point): 6 s (108 k-points) and 7 s (196 k-points) on 4 vCPUs (AMD EPYC).", "HSE06 single point with band energies (4 atoms, 196 k-points, bands at 1 k-point): 13 s on 16 vCPUs (AMD EPYC).", "HSE06 single point, 2 runs (28 atoms, cell with vacuum): 5.3 min (4 k-points) and 6.3 min (8 k-points) on 16 vCPUs (AMD EPYC).", "Together these used 9.3 vCPU-hours.", "These runs were for 6 cuts of its faces together."]}}